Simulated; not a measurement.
{"formula": "Sc5HfIn4", "space_group": "P4/mmm", "property": "magnetic ground state among collinear orders", "method": {"name": "r²SCAN", "program": "dft", "known_error": "On metals with no moment on V to Ni or in an f shell in our tests, it told rightly whether a magnet has a net moment or is an antiferromagnet in 4 of 7, gave moments to 7 of 18 that have no magnetic order, and made weak magnets' moments several times too large. Its competing phases and elements may have used any of our builds. Put on one zero, their energies agreed within 0.13 meV per atom in nine of ten, but about one magnetic run in fifty ended in another state."}, "notes": ["The moments are spins alone, and a site's is that within a sphere whose radius is about 0.4 of its atom's shortest bond.", "A label such as Sc1 counts that element's sites, in the structure's order.", "The values with spin–orbit coupling rest on a further run, with no atom moved and the spins started along c. All the others leave it out.", "r²SCAN can give a metal moments that are too large, or that the real one lacks, and can choose the wrong order."], "caution": "Some of these results are doubtful; see the notes after them.", "values": {"magnetic_order": "antiferromagnetic", "kind_of_order_is_decided_in_this_method": false, "net_moment_μB_per_formula_unit": 0.0, "site_moments_μB": {"Sc1": [0.39, -0.39], "Sc2": [0.38, -0.38], "Sc3": [0.06, -0.06]}, "with_spin_orbit": {"sizes_of_spin_moments_μB": {"Sc": {"from": 0.05, "to": 0.44}}}, "without_it_on_the_same_k_points": {"sizes_of_spin_moments_μB": {"Sc": {"from": 0.06, "to": 0.44}}}, "list_of_orders": [{"order": "the ground state's order (spins opposed in none of the Sc1–Sc1 pairs at 3.18 Å, all of the Sc1–Sc2 pairs at 4.42 Å and all of the Sc2–Sc2 pairs at 13.38 Å)", "energy_meV_per_magnetic_atom": -4.7}, {"order": "spins opposed in none of the Sc1–Sc1 pairs at 3.18 Å, all of the Sc1–Sc2 pairs at 4.42 Å and none of the Sc2–Sc2 pairs at 13.38 Å", "energy_meV_per_magnetic_atom": -3.9}, {"order": "spins opposed in none of the Sc1–Sc1 pairs at 3.18 Å, half of the Sc1–Sc2 pairs at 4.42 Å and all of the Sc2–Sc2 pairs at 13.38 Å", "energy_meV_per_magnetic_atom": -2.5}, {"order": "parallel spins", "energy_meV_per_magnetic_atom": 0}]}, "structure": {"cell": {"a": 3.18, "c": 22.225}, "sites": [["Sc", "1a", 0, 0, 0], ["Sc", "2g", 0, 0, 0.1989], ["Sc", "2g", 0, 0, 0.398], ["Hf", "1d", 0.5, 0.5, 0.5], ["In", "2h", 0.5, 0.5, 0.0989], ["In", "2h", 0.5, 0.5, 0.2961]], "relaxed_in": "r²SCAN", "starting_structure": "a calculated one from the Alexandria database"}, "ground_state": {"method": "r²SCAN", "program": "dft", "energy_above_hull_meV_per_atom": 39}, "notes_on_the_results": {"notes": ["By their coarse meshes of k-points, the list's energies can be several meV off.", "The magnetic order is undecided, since the lowest states are too close to rank with confidence. One of them has a net moment of 0.4 μB per formula unit, and the values are for another. Spins are parallel out to 3.18 Å, and opposed in all of the Sc1–Sc2 pairs at 4.42 Å and in none of the Sc1–Sc1 pairs at 4.50 Å. The spins form alternating (001) layers, 4.4 to 13.4 Å apart.", "This is the lowest state found from 15 collinear starts. The list's distances and energies, per magnetic atom, are from rougher runs with fewer k-points, on the structure relaxed from parallel spins. With the full k-points, and relaxed only where that promised a gain, this state lies 4.7 meV per magnetic atom below parallel spins. Relaxing this order promised next to no gain, so its structure is the one to which the parallel start relaxed. The list leaves out further states, from −1.0 up. The atoms that count as magnetic here are 3/5 of the Sc."]}}